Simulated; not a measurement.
{"material": "A free film of polar orthorhombic (Pca2₁) ZrO2 with (111) faces, 6 layers of cations thick, at its crystal's own lattice, bare", "series": ["A free film of polar orthorhombic (Pca2₁) ZrO2 with (111) faces, at its crystal's own lattice, bare. What changes is the thickness.", "A free film of a compound in the phase polar orthorhombic (Pca2₁) with (111) faces, 6 layers of cations thick, at its crystal's own lattice, bare. What changes is the compound.", "A free film of ZrO2 with faces that come from the fluorite cube's {111}, 6 layers of cations thick, at its crystal's own lattice, bare. What changes is the phase and its face.", "A free film of polar orthorhombic (Pca2₁) ZrO2 with (111) faces, 6 layers of cations thick, at its crystal's own lattice. What changes is what cancels the polarisation's bound charge."], "method": "Plane-wave PAW DFT in VASP 6.6.1, with static nuclei and a 600 eV cutoff, on a neutral periodic film of Zr24O48 with 14 Å of vacuum and a dipole correction. It was cut from the crystal's r²SCAN+rVV10 structure (indexed on a cell of 5.273, 5.062 and 5.085 Å at 90.0°, 90.0° and 90.0°), with a face of 7.175 × 7.310 Å at 60.8°. Energies are on a 1×2 k-mesh that is shifted off Γ. Levels are on a 2×2 one with Γ, which can miss a band's edge, and so are HSE06's energies, as differences from r²SCAN+rVV10's. One-shot HSE06 is HSE06's energy and levels on r²SCAN+rVV10's orbitals, without self-consistency. There is no vibrational energy, substrate or electrode. The learned potential PET-MAD, with an electrostatic term of ours, relaxed 534 arrangements of a face on 1 cut between the layers of cations, with the inside held, and then 21 whole films. It also relaxed 1 start made from the forms that like films take at another thickness or strain, in a smaller cell or in a like compound. With steps from PET-MAD, r²SCAN+rVV10 relaxed 3 structures, and this is the lowest that keeps the phase. The others ended +0.02 and +0.23 eV from it. No larger cell was searched, and no other phase unless this film or a like one fell into it. Every atom was free, with no symmetry. The other functionals' values are single points on that structure and on its crystal's. By our own marks, a film keeps its phase if at most a twentieth of its middle layers' bonds break, as few are new, and as vectors they lie within 0.35 Å of the crystal's on average. A bond that moves by over 1.2 Å counts as broken.", "known_errors": ["r²SCAN+rVV10's bare surface energies, as means over Wulff shapes, against 17 measured on oxides, nearly all by calorimetry on powders: 28% off on average (our mark is 25%), and 7 are too large in size; the changes between them are 79% off (mark 50%), and 37 of 49 go the right way. This missed our marks. The measurements disagree too: monoclinic ZrO2 has 3.45 J/m² by its heat of solution (Radha et al., 2009), and 1.93 by that of adsorbing water (Drazin and Castro, 2015).", "r²SCAN+rVV10's shifts of the outer atoms, against 18 from diffraction on TiO2, Al2O3, MgO and ZnO: 64% off on average (our mark is 40%), and 12 are too large in size; 16 of 18 have the right sign. This missed our marks.", "The crystals' ionisation energies in HSE06, one-shot or self-consistent, against 9 from photoemission on oxides and GaN: 7% off on average (our mark is 10%), and 3 are too large in size; the changes between them are 71% off (mark 50%), and 24 of 27 go the right way. This missed our marks.", "A search with twice the effort, from another seed, found a lower form, by over 0.02 J/m², in 0 of 40 bare films that keep their phase. The largest gain was 0.00 J/m², or 0% of their mean surface energy.", "The records give the forms so found, but a film with no such start may have missed as much.", "In PBEsol, Quantum ESPRESSO's energies for each area differ from VASP's by 1.1% on average, in 82 of our bare films.", "On average over the 319 of our bare ZrO2 films that had both, one-shot HSE06 differs from self-consistent HSE06 by 0.2% in the energy for each area, +0.05 eV (+0.6%) in the ionisation energy and +0.12 eV (+2.4%) in the gap."], "doubts": ["Some of these results are doubtful; see the notes after them."], "thickness_at_the_crystal's_density_nm": 1.78, "r²SCAN+rVV10_phase": "Of the 81 bonds that its middle has as cut, it has broken 0, and it has made 0 new. As vectors they lie 0.11 Å from the crystal's. The coordination there is 6.6. So it keeps its phase.", "energies": {"about": "The film's energy over that of its crystal, for the area of its two faces, so it's their mean.", "excess_energy_J_per_m2": {"r²SCAN+rVV10": 1.619, "r²SCAN": 1.375, "PBEsol": 1.319, "LDA": 1.565, "one-shot HSE06": 1.27, "spread_as_percent_of_the_main_value": 22}, "the_compound's_usual_phase": "monoclinic (P2₁/c)", "the_film's_energy_over_that_phase's_crystal_meV_per_cation": {"r²SCAN+rVV10": 420.1, "r²SCAN": 377.3, "PBEsol": 366.3, "LDA": 412.5, "one-shot HSE06": 364.7}, "its_own_crystal's_part_of_that_meV_per_cation": {"r²SCAN+rVV10": 34.8, "r²SCAN": 50.0, "PBEsol": 52.3, "LDA": 40.1, "one-shot HSE06": 62.4}}, "r²SCAN+rVV10_stress": {"about": "The film's stress beyond its crystal's, as the mean of its two faces. It's positive where a face would shrink, and x is along the cell's first axis.", "excess_stress_N_per_m": {"xx": 2.63, "yy": 2.58, "xy": -0.44}}, "r²SCAN+rVV10_polarisation": {"the_crystal's_bound_charge_by_formal_charges": "0.91 e on each face of the cell (32 μC/cm²), positive on the bottom", "cations'_mean_shift_against_the_anions_along_x_y_and_the_normal_A": {"in_the_crystal": [0.205, -0.115, -0.169], "in_the_film's_middle": [0.196, -0.093, -0.059]}, "about_that_shift": "The film's is the crystal's, plus the mean change in each middle cation's offset from the centre of the 8 anions that are its nearest in the unstrained crystal.", "that_shift_in_the_middle_along_the_crystal's_as_percent_of_it": 73}, "levels_eV": {"the_top's_vacuum_over_the_bottom's": {"r²SCAN+rVV10": 1.84, "r²SCAN": 1.84, "PBEsol": 1.65, "LDA": 1.68}, "about_the_edges": "Against the vacuum beside each face. The film's own edges are its last filled and first empty levels, wherever in the film they lie. The crystal's edges are those of the bulk, placed by the mean potential at the middle layers' cations, so they leave out surface states and confinement.", "the_film's_own_edges": {"r²SCAN+rVV10": {"top": {"ionisation_energy": 7.17, "electron_affinity": 4.67}, "bottom": {"ionisation_energy": 5.34, "electron_affinity": 2.84}, "gap": 2.5}, "one-shot HSE06": {"top": {"ionisation_energy": 7.91, "electron_affinity": 4.2}, "bottom": {"ionisation_energy": 6.08, "electron_affinity": 2.37}, "gap": 3.71}}, "the_crystal's_edges": {"r²SCAN+rVV10": {"top": {"ionisation_energy": 8.35, "electron_affinity": 3.97}, "bottom": {"ionisation_energy": 6.52, "electron_affinity": 2.13}, "gap": 4.39}, "one-shot HSE06": {"top": {"ionisation_energy": 9.1, "electron_affinity": 3.49}, "bottom": {"ionisation_energy": 7.26, "electron_affinity": 1.66}, "gap": 5.6}}}, "r²SCAN+rVV10_structure": {"about": "Coordinations are Hoppe's effective ones, with their weighted bond lengths. An anion's charge is Bader's, with its hydrogens'. A face's anions are those down to 1.2 Å under its outer layer of cations.", "space_group_within_0.05_A": "P1", "its_cut_leaves_two_like_faces": false, "the_crystal": {"coordination": 6.8, "bond_A": 2.148, "bader_charge_e": 2.68, "anions": ["4 O on 3 cations at 2.12 Å, -1.33 e", "4 O on 4 cations at 2.19 Å, -1.35 e"]}, "layers_of_cations_from_the_top": {"coordination": [5.6, 6.6, 6.6, 6.6, 6.7, 5.4], "bond_A": [2.122, 2.14, 2.138, 2.141, 2.139, 2.112], "bader_charge_e": [2.65, 2.69, 2.68, 2.68, 2.68, 2.64]}, "spacings_between_them_A": [2.968, 2.982, 2.986, 2.99, 2.95], "their_changes_from_the_crystal's_percent": [0.1, 0.5, 0.7, 0.8, -0.6], "each_face's_anions_and_any_foreign_ones_inside": {"top": ["2 O on 2 cations at 2.00 Å, -1.25 e", "4 O on 3 cations at 2.15 Å, -1.34 e", "2 O on 4 cations at 2.21 Å, -1.34 e"], "bottom": ["2 O on 2 cations at 2.01 Å, -1.27 e", "3 O on 3 cations at 2.18 Å, -1.34 e", "3 O on 4 cations at 2.23 Å, -1.37 e"]}, "cell_A": [[7.175, 0.0, 0.0], [3.572, 6.378, 0.0], [0.0, 0.0, 31.1]], "fractional_positions": {"O": "0.5958 0.5851 0.7749; 0.0853 0.2636 0.7668; 0.6473 0.1730 0.7614; 0.1328 0.6455 0.7610; 0.4816 0.9587 0.7386; 0.0076 0.9897 0.7188; 0.8628 0.5788 0.7068; 0.4588 0.4949 0.7067; 0.2718 0.2664 0.6804; 0.7442 0.9500 0.6705; 0.3259 0.8534 0.6666; 0.8089 0.3082 0.6650; 0.1437 0.6486 0.6417; 0.6689 0.6691 0.6224; 0.1277 0.1815 0.6135; 0.5216 0.2601 0.6106; 0.9296 0.9541 0.5845; 0.4021 0.6371 0.5734; 0.9834 0.5404 0.5700; 0.4712 0.9891 0.5697; 0.8038 0.3331 0.5471; 0.3293 0.3489 0.5268; 0.7836 0.8674 0.5170; 0.1804 0.9497 0.5148; 0.5905 0.6364 0.4879; 0.0578 0.3258 0.4782; 0.6444 0.2265 0.4745; 0.1314 0.6752 0.4741; 0.4628 0.0185 0.4517; 0.9880 0.0363 0.4304; 0.4431 0.5496 0.4211; 0.8387 0.6363 0.4180; 0.2431 0.3185 0.3928; 0.7158 0.0140 0.3828; 0.3045 0.9103 0.3795; 0.7913 0.3628 0.3764; 0.1227 0.7099 0.3537; 0.6441 0.7266 0.3344; 0.4811 0.3271 0.3276; 0.1127 0.2148 0.3238; 0.8790 0.0262 0.2952; 0.9775 0.5764 0.2895; 0.4195 0.6323 0.2808; 0.4716 0.0461 0.2805; 0.7918 0.3951 0.2464; 0.2919 0.3983 0.2345; 0.1693 0.9831 0.2311; 0.8193 0.8218 0.2251", "Zr": "0.3199 0.3052 0.7436; 0.8017 0.3425 0.7398; 0.3373 0.7713 0.7397; 0.8146 0.8585 0.7364; 0.0016 0.9923 0.6493; 0.9861 0.4818 0.6470; 0.4833 0.5257 0.6420; 0.4694 0.0168 0.6396; 0.6612 0.6721 0.5521; 0.6494 0.1634 0.5500; 0.1408 0.2134 0.5476; 0.1271 0.7049 0.5445; 0.3201 0.3560 0.4568; 0.3073 0.8498 0.4547; 0.8004 0.8977 0.4512; 0.7895 0.3888 0.4476; 0.9765 0.0405 0.3600; 0.9785 0.5221 0.3578; 0.4578 0.5917 0.3568; 0.4532 0.0661 0.3511; 0.5748 0.2924 0.2665; 0.6694 0.7168 0.2658; 0.1318 0.2455 0.2584; 0.0829 0.7787 0.2556"}}, "notes_on_the_results": {"doubts": ["By formal charges, the crystal's polarisation and any moved ions leave over 11 μC/cm² on each face. So its energy and stress include those of the field and the changed polarisation throughout it, and aren't its faces' own."]}, "run_times": ["a crystal's r²SCAN+rVV10 relaxation in VASP, with steps from PET-MAD, 2 runs (12 atoms): 274 to 1,361 s each on 16 vCPUs (AMD EPYC).", "a search of the faces with the learned potential PET-MAD, 2 runs (72 atoms): 209 to 513 s each on 16 vCPUs (AMD EPYC, Intel Xeon).", "a film's r²SCAN+rVV10 relaxation in VASP, with steps from PET-MAD, 3 runs (72 atoms): 1,015 to 1,510 s each on 16 vCPUs (AMD EPYC, Intel Xeon).", "relaxations with the learned potential PET-MAD (72 atoms): 57 s on 8 vCPUs (AMD EPYC).", "a film's single points in VASP, in r²SCAN+rVV10, r²SCAN, PBEsol and the LDA, with Bader's charges by critic2 (72 atoms): 1,918 s on 16 vCPUs (Intel Xeon).", "a film's one-shot HSE06 single point in VASP, after one in r²SCAN+rVV10 (72 atoms): 1,646 s on 32 vCPUs (AMD EPYC).", "a crystal's single points in VASP, in r²SCAN+rVV10, r²SCAN, PBEsol and the LDA, with Bader's charges by critic2 (12 atoms): 209 s on 8 vCPUs (Intel Xeon).", "a crystal's one-shot HSE06 single point in VASP, after one in r²SCAN+rVV10, 3 runs (12 atoms): 171 to 297 s each on 8 vCPUs (AMD EPYC).", "a crystal's single points in VASP, in r²SCAN+rVV10, r²SCAN, PBEsol and the LDA, with Bader's charges by critic2, 2 runs (12 atoms): 179 to 240 s each on 16 vCPUs (AMD EPYC)."]}